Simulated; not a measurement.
{"formula": "NaTl2IrF6", "space_group": "Fm-3m", "property": "refractive index and optical absorption", "method": {"name": "r²SCAN by independent particles, moved to HSE06's gap, without excitons, local fields, phonons or spin–orbit coupling", "program": "dft", "known_error": "In our tests on 54 crystals with direct gaps over 1.2 eV, it missed the refractive index measured below the gap by 3% on average, while Abbe numbers were about a quarter too high, and absorption near the edge was often only half the measured."}, "notes": ["If p, d or f levels of Tl and Ir form a band edge, spin–orbit coupling mixes them, which can brighten a weak or forbidden transition, though not one that parity forbids.", "If this gap lies between the filled and the empty d levels of Ir, excitations within that shell can absorb light far below it.", "The onsets share the error of HSE06's gap. We have no test on such crystals, and in our tests on nine compounds of Pd, Pt or Ir without moments, none an oxide, fluoride or chloride, HSE06 missed the measured gap by 0.3 eV on average, either way.", "In our tests on five halides of Tl or Pb, HSE06's gap with the coupling was 0.4 to 1.0 eV narrower than the measured one.", "The remaining notes are on the crystal's structure and ground state.", "In our tests on compounds of Rh, Ir, Pd, Pt or Au with oxygen or a halogen, the gap in r²SCAN was typically 30 to 50% narrower than HSE06's, which may itself be too wide.", "With spin–orbit coupling a gap in r²SCAN is usually too narrow, so it needn't be nearer the real one than the gap without."], "caution": "Some of these results are doubtful; see the notes after them.", "values": {"refractive_index_at_long_wavelengths": 1.77, "electronic_permittivity": 3.15, "refractive_index_at_589_nm": 1.8, "abbe_number": 42, "onset_of_direct_absorption_at_1_per_μm_eV": 4.14, "onset_above_band_gap_eV": 0.49, "onset_of_direct_absorption_at_10_per_μm_eV": 6.13, "direct_absorption_at_589_nm_per_μm": 0, "efficiency_of_an_ideal_solar_cell_0.5_μm_thick_by_direct_absorption_percent": 0.0}, "structure": {"cell": {"a": 8.518}, "sites": [["Na", "4a", 0, 0, 0], ["Tl", "8c", 0.25, 0.25, 0.25], ["Ir", "4b", 0.5, 0.5, 0.5], ["F", "24e", 0.2632, 0, 0]], "relaxed_in": "r²SCAN", "starting_structure": "a calculated one from the Alexandria database"}, "ground_state": {"method": "r²SCAN", "program": "dft", "energy_above_hull_meV_per_atom": 0, "magnetic_order": "none"}, "notes_on_the_results": {"notes": ["Every transition is moved up by 1.37 eV, which makes the least direct gap 3.65 eV, as in HSE06. That is also its band gap.", "The transition across r²SCAN's least direct gap, at X, is forbidden or nearly so: its Kane energy 2|p|²/m is under 0.01 eV. The first transition at that point whose mean Kane energy is 1 eV or more lies 2.23 eV higher.", "Direct absorption that is under 1 per μm, but can still matter in a thick piece, begins at the least direct gap of 3.65 eV.", "Up to 11 eV, the mean ε₂, smoothed by 0.1 eV, has peaks of 0.84 at 6.4 eV, 6.1 at 9.0 eV and 9.0 at 10.0 eV.", "Spin–orbit coupling, which is left out, narrows the least direct gap by 0.56 eV, and may move the onsets by as much. A solar cell's efficiency could be far from this one."]}, "run_times": {"this_property": ["HSE06 single point with band energies (10 atoms, 4×4×4 k-mesh, bands at 1 k-point): 12 s on 16 vCPUs (Intel Xeon).", "r²SCAN single point with independent-particle optics (10 atoms, 5×5×5 k-mesh, 85 bands, k·p interpolation between the k-points): 17 s on 4 vCPUs (AMD EPYC).", "r²SCAN single point with independent-particle optics (10 atoms, 5×5×5 k-mesh, 1 k-point for the optics, 21 empty bands): 5 s on 4 vCPUs (AMD EPYC).", "Together these used 4.7 vCPU-minutes."]}}